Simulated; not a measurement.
{"formula": "Ti(HPO4)2·H2O", "space_group": "P2_1/c", "property": "spin–orbit splittings at the band edges", "method": {"name": "r²SCAN with spin–orbit coupling", "program": "dft", "known_error": "In our tests on 11 semiconductors with no atom heavier than tellurium, r²SCAN's split-off energies were typically 5% under the measured ones (in Carrier and Wei, arXiv:cond-mat/0403409), while its gaps are usually too narrow, and its spin splittings have had only one test against measurement (Sakano et al., arXiv:1205.3005)."}, "notes": ["The bands, and so the gap, were made self-consistent with spin–orbit coupling, with no atom moved.", "The crystal has an inversion, which with time reversal keeps every level twofold, so no band's spins are split.", "Coordinates of k are in the reciprocal axes of the conventional cell.", "The remaining notes are on the crystal's structure and ground state.", "In a wide-gap oxide of Ti, V, Nb, Ta, Mo or W, the gap in r²SCAN+rVV10 is typically 0 to 15% below the measured edge of absorption, by our tests."], "values": {"r²SCAN_gap_without_the_coupling_eV": 3.58, "r²SCAN_gap_with_the_coupling_eV": 3.58, "valence_top_at": "Γ", "conduction_bottom_at": "near k = (0.5, 0.5, −0.17)", "valence_spin_splitting_meV": 0, "valence_spin_splitting_coefficient_α_eV_Å": 0, "conduction_spin_splitting_meV": 0, "conduction_spin_splitting_coefficient_α_eV_Å": 0}, "structure": {"cell": {"a": 8.559, "b": 4.951, "c": 15.854, "beta": 110.56}, "sites": [["Ti", "4e", 0.2414, 0.2541, 0.4889], ["H", "4e", 0.1564, 0.0685, 0.737], ["H", "4e", 0.1986, 0.6028, 0.7528], ["H", "4e", 0.3082, 0.7174, 0.3311], ["H", "4e", 0.4218, 0.7378, 0.2283], ["P", "4e", 0.0011, 0.754, 0.3891], ["P", "4e", 0.4698, 0.7411, 0.102], ["O", "4e", 0.0548, 0.0392, 0.9088], ["O", "4e", 0.0944, 0.2403, 0.7155], ["O", "4e", 0.1184, 0.1547, 0.5646], ["O", "4e", 0.1524, 0.5583, 0.9128], ["O", "4e", 0.2615, 0.7285, 0.2658], ["O", "4e", 0.3198, 0.5742, 0.5598], ["O", "4e", 0.375, 0.1555, 0.9144], ["O", "4e", 0.4294, 0.0484, 0.5675], ["O", "4e", 0.4826, 0.2535, 0.7938]], "relaxed_in": "r²SCAN+rVV10", "starting_structure": "a measured one from the Crystallography Open Database"}, "ground_state": {"method": "r²SCAN+rVV10", "program": "dft", "energy_above_hull_meV_per_atom": 0, "magnetic_order": "none"}, "notes_on_the_results": {"notes": ["Without the coupling, neither edge is a threefold level that lies clear of the other bands, so no split-off energy is given."]}, "run_times": {"this_property": ["r²SCAN single point, 2 runs (64 atoms): 13 s (18 k-points) and 19 s (72 k-points) on 16 vCPUs (AMD EPYC).", "r²SCAN single point with band energies, 3 runs (64 atoms, 18 k-points): from 13 s (bands at 10 k-points) to 30 s (bands at 61 k-points) on 16 vCPUs (AMD EPYC), summing to 67 s.", "r²SCAN+SOC single point with band energies (64 atoms, 18 k-points, with a search for the band edges over many further k-points): 41 s on 16 vCPUs (AMD EPYC).", "Together these used 37 vCPU-minutes."]}}